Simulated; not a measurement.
{"formula": "NaLi3FeH6", "space_group": "R-3m", "property": "spin–orbit splittings at the band edges", "method": {"name": "r²SCAN with spin–orbit coupling", "program": "dft", "known_error": "In our tests on 11 semiconductors with no atom heavier than tellurium, r²SCAN's split-off energies were typically 5% under the measured ones (in Carrier and Wei, arXiv:cond-mat/0403409), while its gaps are usually too narrow, and its spin splittings have had only one test against measurement (Sakano et al., arXiv:1205.3005)."}, "notes": ["The bands, and so the gap, were made self-consistent with spin–orbit coupling, with no atom moved.", "The crystal has an inversion, which with time reversal keeps every level twofold, so no band's spins are split.", "Coordinates of k are in the reciprocal axes of the conventional cell.", "The remaining notes are on the crystal's structure and ground state.", "The gap in r²SCAN is typically 20 to 30% too narrow, by our tests."], "structure": {"cell": {"a": 7.733, "c": 5.932}, "sites": [["Na", "3a", 0, 0, 0], ["Li", "9e", 0.5, 0, 0], ["Fe", "3b", 0, 0, 0.5], ["H", "18h", 0.0997, 0.9003, 0.6517]], "relaxed_in": "r²SCAN", "starting_structure": "a calculated one, made by putting other elements into a structure from the Materials Project or the Crystallography Open Database and relaxing it with the learned potential PET-OMat"}, "values": {"r²SCAN_gap_without_the_coupling_eV": 1.98, "r²SCAN_gap_with_the_coupling_eV": 1.97, "valence_top_at": "near k = (0, 0, 0.38)", "conduction_bottom_at": "zone-boundary point k = (0, 1, 0.5)", "valence_spin_splitting_meV": 0, "valence_spin_splitting_coefficient_α_eV_Å": 0, "conduction_spin_splitting_meV": 0, "conduction_spin_splitting_coefficient_α_eV_Å": 0}, "ground_state": {"method": "r²SCAN", "program": "dft", "energy_above_hull_meV_per_atom": 0, "magnetic_order": "none"}, "notes_on_the_results": {"notes": ["Without the coupling, neither edge is a threefold level that lies clear of the other bands, so no split-off energy is given."]}, "run_times": {"this_property": ["r²SCAN+SOC single point with band energies (11 atoms, 100 k-points, with a search for the band edges over many further k-points): 7 s on 16 vCPUs (AMD EPYC)."]}}